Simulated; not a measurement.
{"formula": "KSnBrF2", "space_group": "P2_1/m", "property": "spin–orbit splittings at the band edges", "method": {"name": "r²SCAN with spin–orbit coupling", "program": "dft", "known_error": "In our tests on 11 semiconductors with no atom heavier than tellurium, r²SCAN's split-off energies were typically 5% under the measured ones (in Carrier and Wei, arXiv:cond-mat/0403409), while its gaps are usually too narrow, and its spin splittings have had only one test against measurement (Sakano et al., arXiv:1205.3005)."}, "notes": ["The bands, and so the gap, were made self-consistent with spin–orbit coupling, with no atom moved.", "The crystal has an inversion, which with time reversal keeps every level twofold, so no band's spins are split.", "Coordinates of k are in the reciprocal axes of the conventional cell.", "The remaining notes are on the crystal's structure and ground state.", "The gap of a halide in r²SCAN+rVV10 is typically 25 to 35% too narrow, by our tests."], "values": {"r²SCAN_gap_without_the_coupling_eV": 3.97, "r²SCAN_gap_with_the_coupling_eV": 3.92, "valence_top_at": "near k = (0.31, 0, 0.29)", "conduction_bottom_at": "zone-boundary point k = (0, 0, 0.5)", "valence_spin_splitting_meV": 0, "valence_spin_splitting_coefficient_α_eV_Å": 0, "conduction_spin_splitting_meV": 0, "conduction_spin_splitting_coefficient_α_eV_Å": 0}, "structure": {"cell": {"a": 6.869, "b": 4.318, "c": 8.057, "beta": 99.53}, "sites": [["K", "2e", 0.1839, 0.25, 0.4082], ["Sn", "2e", 0.2016, 0.25, 0.9165], ["Br", "2e", 0.6192, 0.25, 0.3084], ["F", "2e", 0.9472, 0.25, 0.0663], ["F", "2e", 0.9967, 0.25, 0.701]], "relaxed_in": "r²SCAN+rVV10", "starting_structure": "a calculated one from the Alexandria database"}, "ground_state": {"method": "r²SCAN+rVV10", "program": "dft", "energy_above_hull_meV_per_atom": 19, "magnetic_order": "none"}, "notes_on_the_results": {"notes": ["Without the coupling, neither edge is a threefold level that lies clear of the other bands, so no split-off energy is given."]}, "run_times": {"this_property": ["r²SCAN single point, 2 runs (10 atoms): 9 s (48 k-points) and 18 s (168 k-points) on 4 vCPUs (Intel Xeon).", "r²SCAN single point with band energies (10 atoms, 48 k-points, bands at 101 k-points): 9 s on 16 vCPUs (Intel Xeon).", "r²SCAN single point with band energies, 2 runs (10 atoms, 48 k-points): 13 s (bands at 20 k-points) and 20 s (bands at 50 k-points) on 4 vCPUs (Intel Xeon).", "r²SCAN+SOC single point with band energies (10 atoms, 48 k-points, with a search for the band edges over many further k-points): 7 s on 16 vCPUs (AMD EPYC).", "Together these used 8.3 vCPU-minutes."]}}